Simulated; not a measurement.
{"material": "amorphous Bi₂₁Si₁₀Te₆₉ oxide", "nominal_atomic_percent": {"Bi": 7.25, "O": 65.46, "Si": 3.45, "Te": 23.83}, "how_its_cells_were_made": "The learned potential PET-MAD-S 1.6 cooled 6 melts of about 101 atoms (starting temperature 2800 to 3100 K) at 62 to 69 K/ps, with its pressure corrected to DFT's, to 45% of their starting temperature, and then to 300 K in a few ps. VASP, in r²SCAN+rVV10 without spin, then relaxed each glass's atoms and volume at 0 K. Springs kept the hot anions from pairing. So fast a quench leaves more disorder than a real glass has, and the composition may really crystallise or unmix.", "cell": "Number 4 of 6. One cell's values scatter about the glass's.", "atoms_in_the_cell": {"Bi": 8, "O": 68, "Si": 4, "Te": 24}, "structure": {"method": "A learned potential's quench, last relaxed in r²SCAN+rVV10 by our DFT code.", "cubic_cell_side_angstrom": 11.81, "positions_angstrom": {"Bi": [[7.24, 3.64, 4.29], [7.12, 7.88, 1.19], [6.41, 3.47, 8.03], [10.82, 2.71, 8.58], [3.35, 5.63, 5.68], [10.53, 9.34, 7.46], [2.79, 7.0, 2.55], [3.81, 1.29, 2.25]], "O": [[1.64, 6.98, 4.51], [10.94, 0.14, 10.08], [6.95, 7.12, 5.5], [9.16, 1.0, 6.45], [11.57, 7.86, 6.31], [9.92, 8.06, 1.47], [10.46, 4.34, 7.26], [5.31, 3.01, 2.44], [11.62, 1.62, 6.84], [8.72, 9.06, 6.36], [6.09, 0.08, 3.81], [1.27, 3.95, 5.7], [3.57, 3.82, 7.08], [5.76, 6.41, 7.81], [2.41, 6.85, 7.73], [2.42, 2.02, 4.32], [8.88, 10.96, 4.34], [2.91, 11.23, 7.33], [7.75, 4.43, 6.48], [5.05, 4.83, 9.69], [10.47, 5.18, 1.39], [7.74, 3.7, 1.86], [8.56, 1.09, 11.64], [6.77, 6.54, 2.99], [0.65, 6.92, 1.73], [6.11, 2.91, 11.48], [9.41, 4.5, 4.5], [6.62, 9.62, 5.14], [2.71, 4.67, 3.56], [11.55, 8.58, 3.76], [11.38, 0.48, 1.42], [7.64, 1.89, 9.01], [2.55, 9.12, 2.41], [5.41, 5.1, 4.88], [4.89, 8.12, 1.2], [11.3, 4.76, 10.08], [1.81, 5.82, 10.15], [8.36, 7.07, 8.01], [1.75, 9.38, 5.55], [1.11, 11.18, 3.6], [4.85, 1.18, 8.53], [2.12, 11.43, 1.17], [11.12, 10.92, 6.16], [4.26, 7.53, 9.74], [8.16, 5.43, 0.0], [4.35, 8.58, 6.98], [10.06, 2.74, 2.36], [3.82, 1.36, 0.05], [0.07, 7.71, 9.14], [9.98, 9.13, 10.36], [7.12, 9.47, 2.68], [3.72, 11.27, 4.66], [6.45, 9.72, 11.61], [8.26, 11.14, 9.8], [11.56, 2.84, 0.0], [1.99, 3.14, 10.73], [8.07, 4.47, 9.22], [3.92, 4.14, 0.38], [4.91, 10.97, 1.68], [10.9, 1.13, 4.35], [8.22, 1.59, 4.01], [0.78, 9.26, 11.45], [6.7, 6.9, 10.22], [1.79, 2.31, 1.73], [6.54, 2.16, 5.88], [4.6, 10.19, 9.16], [1.09, 3.37, 8.34], [4.45, 7.34, 4.19]], "Si": [[0.71, 8.22, 5.03], [5.87, 6.57, 4.32], [5.35, 6.35, 9.41], [10.66, 0.66, 5.94]], "Te": [[1.32, 3.4, 3.74], [4.76, 11.37, 7.65], [4.65, 9.75, 0.21], [9.71, 11.1, 11.11], [3.99, 2.9, 10.74], [11.34, 7.99, 11.07], [7.45, 0.5, 5.46], [5.86, 4.19, 1.07], [8.34, 9.18, 4.38], [5.31, 10.18, 3.62], [8.46, 6.09, 10.0], [7.11, 0.81, 10.45], [0.83, 4.5, 11.44], [2.1, 2.65, 6.9], [9.36, 5.37, 6.15], [1.0, 10.14, 2.01], [10.81, 6.88, 2.61], [9.78, 0.95, 2.81], [0.95, 1.26, 0.32], [1.97, 11.27, 5.34], [9.31, 3.81, 0.77], [0.85, 6.01, 8.53], [3.28, 8.64, 8.46], [6.86, 7.96, 7.24]]}}, "density": {"method": "The volume that VASP's r²SCAN+rVV10 gave after the learned potential's quench.", "known_error": "It was 4% from the measured density (root mean square) in 45 oxide glasses and dense films.", "g_per_cm3": 5.98}, "thermal_conductivity": {"method": "Calculated by the harmonic theory of Allen and Feldman, in r²SCAN+rVV10 without spin, by our plane-wave PAW DFT code. That relaxed the cell's atoms again at its volume, to 0.003 eV/Å, and found its force constants by perturbation theory, at 500 eV and Γ. They were interpolated to 4×4×4 wavevectors, with the long-ranged forces of the Born charges. A mode's diffusivity sums its couplings to the others by the heat flux, and we gave that sum's delta function a Gaussian's standard deviation of 0.89 meV, which is four spacings of the lower half of the modes. The modes have Bose–Einstein statistics, and the structure is frozen at every temperature. Anharmonicity, the long free paths of sound waves, any electrons' heat and a film's interfaces are left out.", "known_error": "It usually reads low, and it failed its check on films. For about 55 bulk oxide glasses at room temperature, it gave a median 0.8 of the measured value, and 0.65 to 1.1 for eight in ten. About a quarter of those were measured as diffusivities, which we multiplied by our own heat capacities. For 19 oxide and nitride films the median was 0.8 too, but that range was 0.5 to 1.6, and it predicted the changes between one laboratory's films no better than assuming none. In–Zn and In–Ga–Zn oxides read 0.45 to 0.75, and no oxide of Hf or Zr could be checked. Other temperatures are nearly unchecked, and the cold values can be much lower still, as Si₃N₄'s was at 100 K.", "at_300_k_w_per_m_k": 0.472, "along_x_y_and_z_at_300_k_w_per_m_k": [0.466, 0.492, 0.457], "by_temperature_w_per_m_k": {"100 K": 0.272, "150 K": 0.351, "200 K": 0.406, "250 K": 0.444, "300 K": 0.472, "400 K": 0.506, "500 K": 0.526, "600 K": 0.537}}, "dielectric_response": {"method": "Perturbation theory in r²SCAN+rVV10 by our DFT code, on a shifted 2×2×2 mesh, with the ions' part from the harmonic modes at Γ. One soft mode can dominate that part in a cell.", "known_error": "These weren't themselves checked against measurements. In 356 oxide cells both constants were a median 2% above those of a method in VASP, whose static constant erred by about 25% against measured oxides. That one was 1.6 to 1.8 times too high for five of nine films with much La or Zr, and only 0.4 to 0.6 of the four highest measured constants, those of Nb₂O₅, SrTa₂O₆, LaLuO₃ and a bismuth borate.", "electronic_dielectric_constant": 4.42, "static_dielectric_constant": 25.5, "mean_born_charges_e": {"Bi": 4.39, "O": -2.2, "Si": 3.52, "Te": 4.19}}, "run_times": ["r²SCAN+rVV10 relaxation, perturbation theory with a field and Allen–Feldman sums in our DFT code (104 atoms): 1,022 s on 16 vCPUs (AMD EPYC)."]}